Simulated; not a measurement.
{"formula": "Tl2CdInCl5", "space_group": "Immm", "property": "relaxed structure and formation energy", "method": {"name": "r²SCAN+rVV10", "program": "our DFT code"}, "notes": ["A learned potential took the relaxation's first steps, and DFT finished it. No distortion of lower symmetry was looked for, except any that an order of spins or orbitals brings, so the crystal may be unstable against one.", "The values with spin–orbit coupling rest on a further run, with no atom moved. All the others leave it out. In our tests on six compounds, our DFT code and VASP differed by 0.01 eV per atom on average in the coupling's effect on the formation energy.", "The hull is built from a list of measured and predicted phases of these elements, in the same method. Most of those were relaxed by a learned potential and then loosely by DFT, which in a few left the potential's cell as it was.", "Without spin–orbit coupling, which lowers free atoms of Tl, Pb, Bi and Po, the cohesive energy is too high.", "A label such as Cl1 counts that element's sites, in the structure's order.", "The formation energy is relative to hcp Tl, hcp Cd, fcc In and Cl₂ molecules.", "Our list of phases has no other structure of this formula, so none was compared.", "Without spin–orbit coupling, the gap in r²SCAN+rVV10 of a halide of Tl or Pb is typically about 10% too narrow."], "values": {"formation_energy_eV_per_atom": -1.179, "energy_above_hull_meV_per_atom": 91, "cohesive_energy_eV_per_atom": 2.87, "band_gap_eV": 3.26, "gap_is_direct": false, "least_direct_gap_eV": 3.51, "density_g_per_cm3": 4.93, "volume_Å3_per_atom": 30.41, "magnetic_order": "none", "formation_energy_with_spin_orbit_eV_per_atom": -1.135, "band_gap_with_spin_orbit_eV": 3.16, "least_direct_gap_with_spin_orbit_eV": 3.41, "dimensions_of_bonding": 3, "is_polar": false, "nearest_neighbours_Å": {"Cd–Cl": 2.51, "Tl–Cl": 3.12, "In–Cl": 3.6}, "neighbours": {"Tl": "7 Cl (2 at 3.12, 1 at 3.13 and 4 at 3.35 Å)", "Cd": "6 Cl (2 at 2.51 and 4 at 2.62 Å) [CdCl₆ octahedron]", "In": "10 Cl at 3.60 Å", "Cl1": "2 Cd at 2.51 Å (180° apart), 2 Tl at 3.13 Å and 2 In at 3.60 Å", "Cl2": "1 Cd at 2.62 Å, 3 Tl (1 at 3.12 and 2 at 3.35 Å) and 2 In at 3.60 Å"}, "lowest_mixture_of_other_formulas": [{"formula": "TlCdCl3", "space_group": "Pnma", "share_of_atoms": 0.556, "formation_energy_eV_per_atom": -1.38, "structure_is_from": "the Materials Project"}, {"formula": "Tl3InCl6", "space_group": "P4_2/m", "share_of_atoms": 0.37, "formation_energy_eV_per_atom": -1.358, "structure_is_by_analogy": true}, {"formula": "In", "share_of_atoms": 0.074}], "energy_above_that_mixture_meV_per_atom": 91}, "structure": {"cell": {"a": 5.013, "b": 7.207, "c": 15.152}, "sites": [["Tl", "4i", 0, 0, 0.2066], ["Cd", "2b", 0, 0.5, 0.5], ["In", "2d", 0.5, 0, 0.5], ["Cl", "2a", 0, 0, 0], ["Cl", "8l", 0, 0.2457, 0.3763]], "relaxed_in": "r²SCAN+rVV10", "before_relaxation": {"source": "a calculated one from the Alexandria database", "space_group": "Immm", "cell": {"a": 5.134, "b": 7.405, "c": 15.35}, "sites": [["Tl", "4i", 0, 0, 0.2072], ["Cd", "2b", 0, 0.5, 0.5], ["In", "2d", 0.5, 0, 0.5], ["Cl", "2a", 0, 0, 0], ["Cl", "8l", 0, 0.2486, 0.3762]]}}, "notes_on_the_results": {"notes": ["Through its 7 Cl, Tl shares faces with 2 Cd and 2 In, edges with 6 Tl and 2 In, and corners with 1 Tl, 2 Cd and 4 In. Through its 6 Cl, Cd shares faces with 4 Tl and 4 In, and corners with 4 Tl and 2 Cd (Cd–Cl–Cd 180°). Through its 10 Cl, In shares faces with 4 Tl, 4 Cd and 2 In, edges with 4 Tl, and corners with 8 Tl and 2 In.", "No moments survive from a start with parallel spins.", "The band gap is indirect, from a point near k = (0, 0.33, 1) to the zone-boundary point k = (0, 0.5, 0.5). At their nearest, the two edges' k-points lie 0.25 Å⁻¹ apart. The least direct gap lies at a point near k = (0, 0.54, 0.15). Here k is in the reciprocal axes of the conventional cell."], "on_the_method": {"known_error": "On compounds with a large volume per atom in our tests, it missed measured formation enthalpies by 0.06 eV per atom and volumes by 1.7% on average. Its competing phases and elements may have used any of our builds. Put on one zero, their energies agreed within 0.13 meV per atom in nine of ten, but about one magnetic run in fifty ended in another state."}}, "run_times": {"relaxation_and_ground_state": ["The learned potential PET-MAD, first guess at the structure, which DFT may not use (9 atoms): 16 s on 4 vCPUs (AMD EPYC).", "Our DFT code, r²SCAN+rVV10 single point, 2 runs (9 atoms): 11 s (24 k-points) and 22 s (48 k-points, spin-polarised) on 4 vCPUs (Intel Xeon).", "Our DFT code, r²SCAN+rVV10 relaxation (9 atoms, 48 k-points, 5 steps): 29 s on 4 vCPUs (Intel Xeon).", "Our DFT code, r²SCAN+rVV10 relaxation (9 atoms, 135 k-points, 2 steps): 12 s on 16 vCPUs (Intel Xeon).", "Our DFT code, r²SCAN+rVV10 single point with band energies, 3 runs (9 atoms, 48 k-points): from 15 s (bands at 10 k-points) to 22 s (bands at 44 k-points) on 4 vCPUs (Intel Xeon), summing to 56 s.", "Our DFT code, r²SCAN+rVV10+SOC single point with band energies (9 atoms, 24 k-points, bands at 13 k-points): 8 s on 16 vCPUs (Intel Xeon).", "Together these used 14 vCPU-minutes."]}}